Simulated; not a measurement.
{"formula": "InAs", "space_group": "F-43m", "property": "a dopant's or impurity's charge states, levels and formation energy", "of": {"defect": "Co on In's site"}, "series": ["Guests on In's site in InAs (F-43m)", "Co on In's site in different crystals"], "results": {"r²SCAN+rVV10": {"method": {"name": "r²SCAN+rVV10 supercell at one k-point, searched from several starting structures in PBEsol, corrected for its size, and set against HSE06's band edges, with the energies of the states that are stable or nearly so from a larger supercell of 128 atoms at four k-points", "program": "VASP 6.6.1 for the supercells and the alignment of the band edges, and our DFT code for the host's permittivities, gap in HSE06 and competing phases, with our own scripts for the search, the relaxations and the size correction", "known_error": "As it's run here, against 45 measured levels of 3d metals on a site (19 in Si or Ge), this method was 0.21 eV off on average, or 17% of the gap (101% at worst), and mostly too high, where guessing mid-gap is 24% off. Any that it didn't find in the gap (8) count as at its edge. That missed our pass mark, since it often mistook the change from one guest to another. As it's run here, 30 levels of 3d metals were 0.19 eV from measured ones on average, or 22% of their mean depth, and mostly too high. Any that it didn't find in the gap (1) count as at its edge. For impurities of all sorts it missed our pass mark in Ge, since it lacked over a fifth of the levels and it often mistook the change from one guest to another: 29 levels were 24% of the gap off on average, and mostly too high. The tests of the method as it's run here weren't blind: the calculation, and our rules for which values count, were refined after results on those cases had been seen, though nothing was fitted to them. With earlier builds and no larger supercell, a blind test passed our mark on 28 levels of Ti to Cu, nearly all in tetrahedral semiconductors, whose depths were 0.18 eV from measured ones on average (21% of the mean depth), though both in gaps of over 3.5 eV were 0.8 eV too high. Formation energies were checked only for 8 interstitial 3d metals in Si, and were 0.43 eV (16%) from measured ones on average, and mostly too low.", "formation_energies": "They are VASP's, all shifted by under 0.01 eV, which is our DFT code's difference from it on single points at a charge of −1, each with its own elements. That is because VASP's PAW files here are lighter."}, "values": {"host_band_gap_in_HSE06_eV": 0.43, "stable_charges": [0, -1], "further_charges_may_be_stable": true, "transition_levels": [{"charges": "0/-1", "above_valence_band_eV": 0.12, "below_conduction_band_eV": 0.3}], "formation_energy_with_fermi_level_at_valence_band_top_eV": {"0": 1.6, "-1": 1.73, "-2": 3.03}, "formation_energy_with_fermi_level_in_mid_gap_eV": 1.52, "growth_for_these_energies": {"favours_the_defect": "most", "chemical_potentials_from_elements_at_0_K_eV": {"Co": 0.0, "In": -0.25}, "in_equilibrium_with": ["elemental Co", "solid CoAs₂ from the Materials Project"]}, "unpaired_electrons": {"0": 2, "-1": 3}}, "bader_charges": {"method": "Bader's partition of r²SCAN+rVV10's density in our DFT code, on VASP's structures and spins, in units of e. They are usually much smaller than formal charges.", "by_the_cell's_charge": {"0": {"guest": 0.56, "atom_that_it_replaces": 0.84, "nearest_neighbours": [{"element": "As", "count": 4, "mean_charge": -0.75, "in_the_perfect_crystal": -0.84}]}, "−1": {"guest": 0.58, "atom_that_it_replaces": 0.84, "nearest_neighbours": [{"element": "As", "count": 4, "mean_charge": -0.8, "in_the_perfect_crystal": -0.84}]}}}, "second_code": {"method": "Our DFT code repeated the stable states in r²SCAN+rVV10 as single points on VASP's structures and spins, with its own PAW files and its own energies of the elements. It then searched each for a lower electronic state, with the spin free and the atoms held. The structures, the band edges, any change in a larger supercell and any hydrogen-like estimate are taken from the first calculation, so those aren't checked.", "levels_above_valence_band": {"(0/−1)": {"VASP_eV": 0.12, "dft_eV": 0.12, "difference_as_percent_of_the_gap": -1.6}}, "formation_energy_from_the_elements_in_mid_gap": {"VASP_eV": 1.76, "dft_eV": 1.77, "difference_as_percent": 0.2}, "search_by_charge": {"0": "It found no state more than 0.05 eV lower.", "−1": "It found no state more than 0.05 eV lower."}}}, "HSE06": {"method": {"name": "HSE06 supercell at one k-point, with the atoms relaxed from where r²SCAN+rVV10 left them after a search in PBEsol, and corrected for its size, with r²SCAN+rVV10's changes of energy in a larger supercell of 128 atoms at four k-points", "program": "Our DFT code, after the semilocal runs in VASP 6.6.1, with our own scripts for the search, the relaxations and the size correction", "known_error": "As it's run here, against 45 measured levels of 3d metals on a site (19 in Si or Ge), this method was 0.18 eV off on average, or 16% of the gap (101% at worst), where guessing mid-gap is 24% off. Any that it didn't find in the gap (7) count as at its edge. That missed our pass mark, since it often mistook the change from one guest to another. As it's run here, 30 levels of 3d metals were 0.18 eV from measured ones on average, or 21% of their mean depth. Any that it didn't find in the gap (5) count as at its edge. For impurities of all sorts it missed our pass mark in Ge, since it lacked over a fifth of the levels and it often mistook the change from one guest to another: 30 levels were 24% of the gap off on average, and mostly too high. The tests of the method as it's run here weren't blind: the calculation, and our rules for which values count, were refined after results on those cases had been seen, though nothing was fitted to them."}, "values": {"host_band_gap_eV": 0.43, "stable_charges": [0, -1], "further_charges_may_be_stable": true, "transition_levels": [{"charges": "0/-1", "above_valence_band_eV": null, "below_conduction_band_eV": null}]}}, "DD-RSH-CAM": {"method": {"name": "DD-RSH-CAM supercell at one k-point, with the atoms relaxed from where r²SCAN+rVV10 left them after a search in PBEsol, and corrected for its size, with r²SCAN+rVV10's changes of energy in a larger supercell of 128 atoms at four k-points", "program": "Our DFT code, after the semilocal runs in VASP 6.6.1, with our own scripts for the search, the relaxations and the size correction", "known_error": "As it's run here, against 42 measured levels of 3d metals on a site (19 in Si or Ge), this method was 0.23 eV off on average, or 19% of the gap (89% at worst), where guessing mid-gap is 24% off. Any that it didn't find in the gap (7) count as at its edge. That missed our pass mark, since it often mistook the change from one guest to another. It gave no value for 3 more. As it's run here, 27 levels of 3d metals were 0.44 eV from measured ones on average, or 51% of their mean depth. We count that as a miss. Any that it didn't find in the gap (7) count as at its edge. It gave no value for 3 more, which may be the harder ones. For impurities of all sorts it missed our pass mark in Ge, since it lacked over a fifth of the levels and it often mistook the change from one guest to another: 30 levels were 23% of the gap off on average, and mostly too high. The tests of the method as it's run here weren't blind: the calculation, and our rules for which values count, were refined after results on those cases had been seen, though nothing was fitted to them."}, "values": {"host_band_gap_eV": 0.53, "stable_charges": [0, -1], "further_charges_may_be_stable": true, "transition_levels": [{"charges": "0/-1", "above_valence_band_eV": null, "below_conduction_band_eV": null}]}}}, "agreement": "The functionals r²SCAN+rVV10, HSE06 and DD-RSH-CAM agree that this defect can turn negative (an acceptor level), and that it is stable at a charge of 0 and −1. A level counts here however deep it is, and needn't dope the crystal. Further charges may be stable in each. No level has a value in two of them. Levels that aren't settled in HSE06 and DD-RSH-CAM are left out of this comparison, and may differ more. These results aren't independent: the hybrids start from r²SCAN+rVV10's structures and spins, or from each other's, and try no other charge, and r²SCAN+rVV10 takes HSE06's band edges.", "formation_energy_from_the_elements_in_mid_gap": {"about": "The guest comes from its element at 0 K, and any atom that it replaces returns to its own, so no compound limits their chemical potentials. The Fermi level is in the middle of HSE06's gap, and each method has its own lowest charge there. The elements have r²SCAN's structures and magnetic orders in each method, but for weak moments and moves worth under 0.05 eV, and any change that r²SCAN found in a larger supercell is added in each. Unless it's noted otherwise, the r²SCAN and rev-vdW-DF2 values are VASP's, shifted by our DFT code's difference from it on single points in r²SCAN. The HSE06 value comes from the same code and supercells as its levels, with no dispersion forces. The rev-vdW-DF2 value comes from single points in VASP on r²SCAN's structures and spins, at each charge within 0.5 eV of the lowest in r²SCAN. HSE06's and rev-vdW-DF2's formation energies haven't been checked against measurements.", "r²SCAN+rVV10": {"program": "VASP, shifted towards our DFT code", "charge": -1, "energy_eV": 1.77}, "HSE06": {"no_value": "It isn't settled in this method."}, "rev-vdW-DF2": {"program": "VASP, shifted towards our DFT code", "charge": -1, "energy_eV": 1.75}, "agreement": {"on_the_sign": "they agree", "spread_eV": 0.02, "spread_as_percent_of_the_mean_size": 1}}, "explaining_quantities": {"about": "These are for the first supercell, and the charges that came out stable, except those whose energy is only an estimate. Each functional relaxes from the last one's structure, and stops once it's predicted to gain under 8 meV more (16 in r²SCAN, after its first step), so distances may be a few hundredths of an Å off its own minimum, or still the last one's. One k-point can split bonds that should be equal, by as much as 6% for a soft centre in a narrow gap, and so a splitting of that size doesn't show a real distortion. A guest's move off its site may be false too. Orbitals are Kohn–Sham ones at the supercell's one k-point, which misses the band edges, and count from that functional's own valence-band top with no correction for the cell's charge, so they aren't transition levels. The nearest atoms needn't all be bonded.", "host_band_edges_on_r²SCAN+rVV10's_structure_with_the_mean_potentials_aligned": {"r²SCAN+rVV10": {"valence_band_top_eV": 0.0, "conduction_band_bottom_eV": 0.13}, "HSE06": {"valence_band_top_eV": -0.16, "conduction_band_bottom_eV": 0.26}}, "host_static_permittivity_in_HSE06_principal_values": [14.7, 14.7, 14.7], "r²SCAN+rVV10": {"moments_and_shares": "within VASP's atomic spheres", "nearest_atoms_of_the_replaced_atom_Å": {"As": [2.63, 2.63, 2.64, 2.64]}, "by_charge": {"0": {"nearest_atoms_Å": {"As": [2.41, 2.41, 2.41, 2.41]}, "guest_off_its_site_Å": 0.05, "largest_move_of_a_host_atom_Å": 0.26, "the_cell's_moment_μB": 2, "moment_on_the_guest_μB": 2.13, "highest_filled_orbital": {"eV": -0.18, "percent_on_the_guest": 9}, "lowest_empty_orbital": {"eV": 0.13, "percent_on_the_guest": 10}}, "-1": {"nearest_atoms_Å": {"As": [2.42, 2.42, 2.42, 2.42]}, "guest_off_its_site_Å": 0.06, "largest_move_of_a_host_atom_Å": 0.25, "the_cell's_moment_μB": 3, "moment_on_the_guest_μB": 2.27, "highest_filled_orbital": {"eV": 0.07, "percent_on_the_guest": 9}, "lowest_empty_orbital": {"eV": 1.1, "percent_on_the_guest": 63}}}}, "HSE06": {"moments_and_shares": "Hirshfeld's and Voronoi's, in our DFT code", "nearest_atoms_of_the_replaced_atom_Å": {"As": [2.63, 2.63, 2.64, 2.64]}, "by_charge": {"-1": {"is_settled": false, "nearest_atoms_Å": {"As": [2.46, 2.46, 2.46, 2.46]}, "guest_off_its_site_Å": 0.05, "largest_move_of_a_host_atom_Å": 0.21, "the_cell's_moment_μB": 3, "moment_on_the_guest_μB": 2.55, "highest_filled_orbital": {"eV": -0.04, "percent_on_the_guest": 3}, "lowest_empty_orbital": {"eV": 1.84, "percent_on_the_guest": 21}}}}, "DD-RSH-CAM": {"moments_and_shares": "Hirshfeld's and Voronoi's, in our DFT code", "nearest_atoms_of_the_replaced_atom_Å": {"As": [2.63, 2.63, 2.64, 2.64]}, "by_charge": {"-1": {"is_settled": false, "nearest_atoms_Å": {"As": [2.51, 2.51, 2.52, 2.52]}, "guest_off_its_site_Å": 0.05, "largest_move_of_a_host_atom_Å": 0.15, "the_cell's_moment_μB": 3, "moment_on_the_guest_μB": 2.82, "highest_filled_orbital": {"eV": -0.06, "percent_on_the_guest": 2}, "lowest_empty_orbital": {"eV": 2.05, "percent_on_the_guest": 2}}}}}, "structure": {"host": {"relaxed_in": "r²SCAN+rVV10", "relaxed_by": "our DFT code", "cell": {"a": 6.082}, "sites": [["In", "4a", 0, 0, 0], ["As", "4c", 0.25, 0.25, 0.25]], "starting_structure": "a measured one from the Crystallography Open Database"}, "defect_in_r²SCAN+rVV10": {"supercell_vectors_Å": [[9.123, 0.0, -9.123], [0.0, 9.123, -9.123], [9.123, 9.123, 0.0]], "the_16_nearest_atoms_from_the_guest_by_charge_Å": {"0": [["As", 1.37, 1.42, 1.37], ["As", -1.37, 1.43, -1.37], ["As", -1.39, -1.37, 1.41], ["As", 1.41, -1.37, -1.4], ["In", -3.0, -2.95, 0.03], ["In", 0.03, -2.95, -3.0], ["In", 3.01, -2.95, -0.01], ["In", -0.01, -2.95, 3.01], ["In", -2.98, 0.11, -2.99], ["In", 2.99, 0.11, 2.99], ["In", 3.0, 0.06, -2.99], ["In", -2.99, 0.06, 3.01], ["In", -2.99, 3.06, -0.02], ["In", 2.99, 3.05, 0.04], ["In", -0.03, 3.06, -2.99], ["In", 0.04, 3.06, 2.99]], "-1": [["As", -1.41, -1.36, 1.42], ["As", 1.43, -1.35, -1.41], ["As", 1.38, 1.44, 1.38], ["As", -1.38, 1.45, -1.37], ["In", 0.05, -2.95, -3.0], ["In", -3.0, -2.95, 0.04], ["In", -0.03, -2.95, 3.01], ["In", 3.02, -2.95, -0.03], ["In", -2.98, 0.11, -2.98], ["In", 2.99, 0.11, 2.99], ["In", -3.0, 0.03, 3.01], ["In", 3.01, 0.03, -3.0], ["In", -0.02, 3.05, -2.98], ["In", -2.98, 3.05, -0.02], ["In", 0.04, 3.04, 2.99], ["In", 2.99, 3.04, 0.04]]}}}, "notes": {"on all the methods": ["Charges from +2 to −4 were calculated, in a supercell of 54 atoms whose images lie 12.9 Å apart. There, at one mean-value k-point, away from Γ, VASP relaxed 47 defect structures with PBEsol, and then, with r²SCAN+rVV10, the best at each charge that the defect held. A relaxation stops, often at its first step in the second functional, once it is predicted to gain under 4 meV more in the first or 8 meV in the second (16 after its first step), and that gain is counted. One that runs out of steps may have up to 50 meV left. The size correction (after Kumagai and Oba) uses a static permittivity of 14.7, from our DFT code's perturbation theory with HSE06. Of the structures in PBEsol, 12 began from random distortions, at charges of +1, 0 and −1. Where PBEsol left other forms near the best there, the lowest few were relaxed in r²SCAN+rVV10 too. That stage found no clearly lower state that is counted.", "An electron that might trap itself beside it wasn't sought.", "Only the nearest neighbours are listed, so longer bonds may be left out.", "Every value leaves out spin–orbit coupling, which in r²SCAN+rVV10 narrows the host's gap by 0.11 eV (80%).", "The host was relaxed with its symmetry kept. On a coarser k-mesh that both codes took, VASP's gap with the supercell's PAW files differs from our DFT code's in HSE06 by −0.006 eV (−1.5%), and in DD-RSH-CAM by −0.042 eV (−7.8%). The conduction-band bottom is set by our DFT code's gap, so depths below it from VASP's cells would change by as much against VASP's own.", "DD-RSH-CAM's share of exact exchange comes from the electronic permittivity in HSE06, since r²SCAN nearly closes the gap, and wasn't made self-consistent. Fitted to the screening in the random-phase approximation on r²SCAN's bands, its inverse range is 1.17 Å⁻¹.", "Spin–orbit coupling closes the host's gap in r²SCAN, or nearly does, and may invert its bands, so that gap's change may understate how far the edges move.", "The search can still miss a lower structure. In 91 settled defects of a random sample, twelve further random starting structures at each charge that they held lowered the least energy at some Fermi level by over 0.1 eV in 11, in r²SCAN's first supercell. The median of those falls was 0.4 eV (17% of the gap), and the largest 1.9 eV. Counting unstable charges too, 27 of 424 states fell by over 0.1 eV. This record's values include no such further random structures.", "To scale any error here, 0.1 eV is 23% of this crystal's gap in HSE06. The tests and other runs of ours that the methods' notes cite mostly used earlier builds of the programs."], "on r²SCAN+rVV10": ["Aligned by the mean electrostatic potential, HSE06's valence-band top lies 0.16 eV below r²SCAN+rVV10's, and its conduction-band bottom 0.14 eV above r²SCAN+rVV10's, whose gap is 0.13 eV with the supercell's settings. Unless it is said below, a deep level stays put while those edges move, so its depth changes by that edge's shift.", "With r²SCAN+rVV10, VASP also relaxed the states that are stable or nearly so in a larger supercell, of 128 atoms whose images lie 17.2 Å apart, and corrected them likewise. That changed their energies by +0.04 eV at 0 and −0.01 eV at −1. In that cell they and the perfect crystal were last relaxed with four k-points in place of one, which by itself changed their energies by up to 0.01 eV, except that a state with a trapped or a widely spread carrier kept one, and takes that change from a state without it. The results include those changes, while the structures are the first cell's. Any other charge takes the change of the nearest one that was repeated. Counting from the valence-band top, the first cell alone gave (0/−1) at 0.18 eV.", "At a charge of 0 the hole has a wide orbital made of the band's own states, so that hole's energy is counted from the valence-band top, and moves with it from r²SCAN to HSE06.", "At a charge of 0, with two unpaired electrons and 86% of the atoms' spin on one Co, it has 4 As at 2.41 Å, where In had 4 As at 2.63 Å. At a charge of −1, with three unpaired electrons and 87% of the atoms' spin on one Co, it has 4 As at 2.42 Å, where In had 4 As at 2.63 Å.", "Where Co has a partly filled d or f shell, its levels are less sure, since r²SCAN misplaces such a shell. At a charge of +2 a state with two unpaired electrons lay lowest in PBEsol, but had some of its charge in a band. So the one that was kept, with no unpaired electrons, may be an excited state, and that charge more stable than it seems.", "These numbers aren't settled, and are only for information. With the Fermi level at the valence-band top, the formation energy came out at 2.28 eV at a charge of +2.", "With the Fermi level at the valence-band top, the formation energy is 1.93 eV at a charge of +1, 5.16 eV at −3 and 7.55 eV at −4. By these runs those charges are never stable, and in a larger cell the defect may not keep them.", "The chemical potentials rest on energies at 0 K in r²SCAN+rVV10, by our DFT code, of the elements, the host and any competing phases, each relaxed within its symmetry and searched for lower magnetic states in small cells. Those phases were picked from lists of known and predicted crystals by earlier calculations and learned potentials' estimates, so one may have been missed. Unmeasured cells that seem to be only the host with a little of the guest weren't counted."], "on HSE06": ["Our DFT code then relaxed the perfect cell and eight of the defect's structures in HSE06, on the same lattice but without dispersion forces. The perfect cell's atoms hardly moved. The valence-band top is the perfect cell's highest level, moved by HSE06's step from its k-point to the true top, and the gap of 0.4 eV is HSE06's by our DFT code.", "At each structure's end our DFT code searched for a lower electronic state, with the net spin free. The atoms were held in that search, so it can miss a state that is lower only once they have moved. At a charge of +2 it found a state 0.66 eV lower, with a net moment of 2.0 μB, which isn't counted, since a carrier is in a band or a wide orbital there, which gains too much by exchange with itself in so small a cell. At a charge of −4 it found a state 0.15 eV lower, with a net moment of 0.0 μB, which isn't counted, since a carrier is in a band or a wide orbital there, which gains too much by exchange with itself in so small a cell.", "With r²SCAN+rVV10, VASP also relaxed the states that are stable or nearly so in a larger supercell, of 128 atoms whose images lie 17.2 Å apart, and corrected them likewise. That changed their energies by +0.04 eV at 0 and −0.01 eV at −1. In that cell they and the perfect crystal were last relaxed with four k-points in place of one, which by itself changed their energies by up to 0.01 eV, except that a state with a trapped or a widely spread carrier kept one, and takes that change from a state without it. HSE06 wasn't run in that cell, and its energies at those charges are given the same changes. Any other charge takes the change of the nearest one that was repeated.", "As the Fermi level rises through the gap, the defect's charge goes from 0 to −1. (0/−1) isn't settled: at a charge of 0, a further hole may well be held like the one before it, but this method can't show by how much. It isn't known whether the defect can turn positive.", "Counting from the valence-band top, the study from r²SCAN+rVV10's energies, in the same gap, has (0/−1) at 0.12 eV.", "At a charge of −1, with three unpaired electrons and 85% of the atoms' spin on one Co, it has 4 As at 2.46 Å, where In had 4 As at 2.63 Å.", "In HSE06 some of the charge is in a band at a charge of +1, 0 and −3, so those are left out.", "The defect's own relaxation in HSE06 gained 0.01 eV at +2, 0.05 eV at −1, 0.04 eV at −2 and 0.00 eV at −4.", "Where Co has a partly filled d or f shell, its levels are less sure, since its starting structures and spins come from semilocal functionals, and a hybrid too can misplace such a shell.", "These further numbers aren't settled. A state at a charge of 0 isn't counted, since some of the charge is in a band. If it is counted, then by HSE06's own states, at +2, +1, 0, −1, −2, −3 and −4, (0/−1) lies 0.09 eV above the valence-band top. The energy of so spread a hole depends on the cell. At its one k-point, the perfect crystal's highest filled level lies 0.16 eV below the valence-band top, and the hole gains up to 0.09 eV by exchange with itself."], "on DD-RSH-CAM": ["Our DFT code then relaxed the perfect cell and eight of the defect's structures in DD-RSH-CAM, on the same lattice but without dispersion forces. The perfect cell's atoms hardly moved. The valence-band top is the perfect cell's highest level, moved by DD-RSH-CAM's step from its k-point to the true top, and the gap of 0.5 eV is DD-RSH-CAM's by our DFT code. DD-RSH-CAM's share of exact exchange falls from 100% at short range to 8% at long range, which is the inverse of the crystal's electronic permittivity, and is half way between at 0.4 Å.", "At each structure's end our DFT code searched for a lower electronic state, with the net spin free. The atoms were held in that search, so it can miss a state that is lower only once they have moved. For the states that count it found none more than 0.03 eV lower.", "With r²SCAN+rVV10, VASP also relaxed the states that are stable or nearly so in a larger supercell, of 128 atoms whose images lie 17.2 Å apart, and corrected them likewise. That changed their energies by +0.04 eV at 0 and −0.01 eV at −1. In that cell they and the perfect crystal were last relaxed with four k-points in place of one, which by itself changed their energies by up to 0.01 eV, except that a state with a trapped or a widely spread carrier kept one, and takes that change from a state without it. DD-RSH-CAM wasn't run in that cell, and its energies at those charges are given the same changes. Any other charge takes the change of the nearest one that was repeated.", "As the Fermi level rises through the gap, the defect's charge goes from 0 to −1. (0/−1) isn't settled: at a charge of 0, a further hole may well be held like the one before it, but this method can't show by how much. It isn't known whether the defect can turn positive.", "Counting from the valence-band top, the study from r²SCAN+rVV10's energies, in HSE06's gap of 0.4 eV, has (0/−1) at 0.12 eV. That puts (0/−1) 0.30 eV below HSE06's conduction-band bottom.", "At a charge of −1, with three unpaired electrons and 94% of the atoms' spin on one Co, it has 4 As at 2.52 Å, where In had 4 As at 2.63 Å.", "In DD-RSH-CAM some of the charge is in a band at a charge of +2, +1, 0, −2, −3 and −4, so those are left out.", "The defect's own relaxation in DD-RSH-CAM gained 0.16 eV at −1.", "Where Co has a partly filled d or f shell, its levels are less sure, since its starting structures and spins come from semilocal functionals, and a hybrid too can misplace such a shell.", "These further numbers aren't settled. A state at a charge of 0 isn't counted, since some of the charge is in a band. If it is counted, then by DD-RSH-CAM's own states, at +2, +1, 0, −1, −2, −3 and −4, (0/−1) lies 0.13 eV above the valence-band top. The energy of so spread a hole depends on the cell. At its one k-point, the perfect crystal's highest filled level lies 0.14 eV below the valence-band top, and the hole gains up to 0.14 eV by exchange with itself."]}, "run_times": ["HSE06 single point, with a search for lower states, in our DFT code (54 atoms): 18 s on one H200.", "HSE06 relaxation, with a search for lower states, in our DFT code, 9 runs (54 atoms): 15 to 60 s each on one H200.", "HSE06 band edges of the host in our DFT code (2 atoms): 5 s on 16 vCPUs (AMD EPYC).", "DD-RSH-CAM single point, with a search for lower states, in our DFT code (54 atoms): 18 s on one H200.", "DD-RSH-CAM relaxation, with a search for lower states, in our DFT code, 9 runs (54 atoms): 13 to 153 s each on one H200.", "DD-RSH-CAM band edges of the host in our DFT code (2 atoms): 7 s on 16 vCPUs (AMD EPYC).", "HSE06 single point of a reference in our DFT code, 2 runs (1 to 2 atoms): 20 to 239 s each on 8 vCPUs (AMD EPYC).", "r²SCAN+rVV10 single point, with a search for lower states, in our DFT code, 3 runs (54 atoms): 58 to 155 s each on 8 vCPUs (AMD EPYC).", "r²SCAN+rVV10 single point of a reference in our DFT code, 2 runs (1 to 2 atoms): 5 to 22 s each on 8 vCPUs (AMD EPYC)."]}